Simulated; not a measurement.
{"formula": "GeSb", "space_group": "C2/m", "property": "lattice thermal conductivity", "of": {"temperature_K": 300}, "method": {"name": "the phonons' Boltzmann equation with three-phonon, four-phonon and isotope scattering, and wave-like tunnelling between branches, on forces from r²SCAN+rVV10", "program": "The DFT code, phono3py 4.13 and FourPhonon 1.3, with our own scripts for the force constants", "known_error": "In our test of r²SCAN+rVV10 near 300 K on 14 crystals of layers or chains, and none of molecules, it was typically a factor of 1.4 from the measured value, and mostly too high."}, "notes": ["The conductivity is a mean over directions, for the perfect lattice as it is at 0 K, whether or not that survives to this temperature.", "The force constants were fitted to the forces in 118 randomly displaced supercells, with Born charges found by perturbation theory with r²SCAN.", "Across weak bonds the value is the least sure: in three layered crystals, other random supercells moved it by 11 to 24%, and the ratio of the best direction to the worst by up to 37%.", "The strongest bonds set the cubic forces' share, which says little of a loosely held atom.", "The carriers' medians are weighted by the heat that each mode carries, and that of the free path needn't be the product of the other two. These medians follow whichever modes still carry the heat, so more scattering can raise them.", "The carriers' speed along a direction is only its part that way, and the figures that name no direction are of the mean.", "Branches are counted from the lowest at each wavevector.", "The phonons' mesh has 630 wavevectors, and a listed mode's share of the heat is that of all its equivalent wavevectors together. The modes nearest Γ also stand for the longer waves that the mesh misses, so their shares, and those of the lowest frequencies, depend on the mesh.", "Tunnelling between branches is in the conductivity, and is left out of the shares of the heat and of the medians.", "The grains' walls are taken to scatter every phonon. The values by axis within one grain include tunnelling.", "An element's sites are numbered in the order in which the structure lists them.", "Wavevectors q are in the reciprocal axes of the conventional cell.", "The values leave out spin–orbit coupling."], "caution": "The crystal's structure or ground state is in some doubt; see the notes after the results.", "values": {"conductivity_W_per_m_K": 7.0, "conductivity_by_axis_W_per_m_K": {"a": 3.5, "b": 13, "c": 4.3}, "principal_conductivities_W_per_m_K": [2.2, 6.2, 13], "isotopically_pure_conductivity_W_per_m_K": 7.2, "conductivity_in_100_nm_grains_W_per_m_K": 3.8, "conductivity_by_axis_within_one_100_nm_grain_W_per_m_K": {"a": 1.9, "b": 7.1, "c": 2.2}, "frequency_below_which_heat_is_carried_in_100_nm_grains_cm-1": {"50%": 50, "90%": 83}, "percent_of_heat_by_the_lowest_three_branches_in_100_nm_grains": 46, "lattice_thermal_diffusivity_mm2_per_s": 5.0, "isochoric_heat_capacity_MJ_per_m3_K": 1.4, "heat_carriers": {"median_free_path_nm": 67, "median_speed_km_per_s": 1.6, "median_lifetime_ps": 37, "percent_of_heat_capacity_that_carries_half_the_heat": 2.1}, "heat_carriers_along_the_best_direction": {"median_speed_km_per_s": 1.5, "median_lifetime_ps": 33, "percent_of_heat_capacity_that_carries_half_the_heat": 2.1}, "heat_carriers_along_the_worst_direction": {"median_speed_km_per_s": 0.81, "median_lifetime_ps": 40, "percent_of_heat_capacity_that_carries_half_the_heat": 0.74}, "frequency_below_which_heat_is_carried_cm-1": {"50%": 39, "90%": 76}, "percent_of_heat_by_frequency_cm-1": {"0 to 10": 4, "10 to 20": 13, "20 to 30": 19, "30 to 40": 16, "40 to 50": 14, "50 to 60": 10, "60 to 70": 10, "70 to 80": 7, "80 to 90": 4, "over 90": 4}, "percent_of_heat_by_branch": {"1": 17, "2": 22, "3": 22, "4": 8, "5": 4, "6": 4, "7 to 36": 23}, "modes_that_carry_the_most_heat": [{"branch": 3, "at": "q = (0, 1/15, 0)", "equivalent_wavevectors": 2, "frequency_cm-1": 22, "speed_km_per_s": 4.1, "lifetime_ps": 280, "percent_of_heat": 4.7}, {"branch": 3, "at": "q = (0, 1/15, 1/7)", "equivalent_wavevectors": 4, "frequency_cm-1": 26, "speed_km_per_s": 3.8, "lifetime_ps": 130, "percent_of_heat": 3.3}, {"branch": 2, "at": "q = (0, 0, 1/7)", "equivalent_wavevectors": 2, "frequency_cm-1": 8, "speed_km_per_s": 1.9, "lifetime_ps": 620, "percent_of_heat": 2.0}, {"branch": 2, "at": "q = (1/3, 1/15, 0)", "equivalent_wavevectors": 4, "frequency_cm-1": 17, "speed_km_per_s": 2.0, "lifetime_ps": 200, "percent_of_heat": 1.7}, {"branch": 3, "at": "q = (0, 0, 1/7)", "equivalent_wavevectors": 2, "frequency_cm-1": 19, "speed_km_per_s": 3.9, "lifetime_ps": 120, "percent_of_heat": 1.5}, {"branch": 2, "at": "q = (0, 1/15, 1/7)", "equivalent_wavevectors": 4, "frequency_cm-1": 19, "speed_km_per_s": 2.5, "lifetime_ps": 130, "percent_of_heat": 1.4}, {"branch": 3, "at": "q = (1/3, 0, 0)", "equivalent_wavevectors": 2, "frequency_cm-1": 21, "speed_km_per_s": 3.1, "lifetime_ps": 98, "percent_of_heat": 1.3}, {"branch": 3, "at": "q = (1/3, 1/15, 0)", "equivalent_wavevectors": 4, "frequency_cm-1": 35, "speed_km_per_s": 3.7, "lifetime_ps": 44, "percent_of_heat": 1.2}], "heat_capacity_weighted_anharmonic_linewidth_percent_of_frequency": 0.66, "cubic_forces_at_classical_thermal_displacements_percent_of_harmonic": 16, "four_phonon_percent_of_heat_carrying_phonons_scattering": 7, "tunnelling_percent_of_conductivity": 1}, "structure": {"cell": {"a": 16.386, "b": 4.131, "c": 10.156, "beta": 100.24}, "sites": [["Ge", "4i", 0.0643, 0, 0.0836], ["Ge", "4i", 0.2602, 0, 0.7117], ["Ge", "4i", 0.3724, 0, 0.5821], ["Sb", "4i", 0.0288, 0, 0.332], ["Sb", "4i", 0.3408, 0, 0.9622], ["Sb", "4i", 0.3441, 0, 0.316]], "relaxed_in": "r²SCAN+rVV10", "starting_structure": "a calculated one from the Alexandria database"}, "ground_state": {"method": "r²SCAN+rVV10", "program": "dft", "energy_above_hull_meV_per_atom": 53, "magnetic_order": "none"}, "notes_on_the_results": {"notes": ["The direction of the lowest principal value lies 34° from a.", "The conductivity would be 9% higher without four-phonon scattering, and 6% lower in the relaxation-time approximation.", "Our own correction for the longest sound waves, which phono3py's mesh samples poorly, gives 10% of the conductivity.", "By the fitted force constants, the lowest optical mode at Γ is 42 cm⁻¹, with 63% of its kinetic energy on Sb (30% on Sb2 and 20% on Sb1) and 37% on Ge (16% on Ge1 and 10% on Ge2); and the lowest mode of the waves that double the cell, at q = (0, 0, 1/2), is 23 cm⁻¹, moving the atoms mostly along a, with 68% of its kinetic energy on Sb (39% on Sb2 and 18% on Sb1) and 32% on Ge (22% on Ge1). Under 40 cm⁻¹ the fit can be off by tens of cm⁻¹, and can hide a weak instability. A mode can be low because its atoms are heavy, so these shares needn't show which atom is held most loosely.", "A separate calculation of its harmonic spectrum, by frozen waves, found no imaginary mode at its own wavevectors.", "The remaining notes are on the crystal's structure and ground state.", "Learned potentials relaxed some other structures of this formula and put them higher, and DFT didn't calculate them, so one may still be lower.", "In r²SCAN+rVV10, a gap as narrow as this crystal's is often half the real one, or less."]}, "run_times": {"this_property": ["Drawing of randomly displaced supercells: 1 s on 4 vCPUs (AMD EPYC).", "r²SCAN+rVV10 single point, 122 runs: from 11 s (36 atoms, 18 k-points) to 3.0 min (60 atoms, 32 k-points) on 16 vCPUs, summing to 1.7 h.", "r²SCAN DFPT permittivity and Born charges with their ground state (12 atoms, 120 k-points, 450-point k-mesh for the density and further k-points of its own for the field's response): 2.0 min on 16 vCPUs (AMD EPYC).", "phono3py and FourPhonon, phonon Boltzmann transport with three-phonon scattering and randomly sampled four-phonon processes, after a fit of force constants to given forces (12 atoms, 630 three-phonon q-points): 4.3 min on 16 vCPUs (AMD EPYC).", "Together these used 29 vCPU-hours."]}}